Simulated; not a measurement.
{"formula": "UN", "space_group": "Fm-3m", "property": "relaxed structure and ground state", "method": {"name": "vdW-DF3-opt2", "program": "VASP 6.6.1", "in_general": "The crystal is relaxed with density functional theory in VASP, a plane-wave PAW code, using vdW-DF3-opt2, a nonlocal van der Waals functional, with spin. DFT starts from a learned potential's guess (PET-MAD or PET-OMat) where that lies near the starting structure, and from the starting structure too where the guess goes far. A few collinear magnetic orders are tried wherever a moment survives, and the relaxation keeps the starting symmetry unless such an order lowers it. All this is at 0 K, for perfectly ordered crystals, without zero-point energy, spin–orbit coupling or a Hubbard U. VASP gives the energies, forces and stresses, and our own optimiser moves the atoms and the cell, with the stress corrected for the finite cutoff.", "caveats": ["The moments on uranium are the spins alone, without the orbital moment, which opposes the spin and is usually as large or larger. The real moments on uranium, and their order, may be quite different, and in many such metals they vanish.", "Spin–orbit coupling, which is left out, splits the 5f bands of uranium, and DFT can miss strong correlation in them, so the real states at the Fermi level may be quite different.", "A partly filled f shell can have several states, which VASP didn't search, so this one may not be the lowest. We haven't tested this functional against measurements on such crystals."]}, "notes": ["The moments on uranium are the spins alone, without the orbital moment, which opposes the spin and is usually as large or larger. The real moments on uranium, and their order, may be quite different, and in many such metals they vanish.", "Uranium has no stable isotope, so this crystal is radioactive.", "A partly filled f shell can have several states, which VASP didn't search, so this one may not be the lowest. We haven't tested this functional against measurements on such crystals."], "caution": "Some of these results are doubtful; see the notes after them.", "values": {"volume_Å3_per_atom": 14.2, "density_g_per_cm3": 14.74, "formation_energy_eV_per_atom": -1.486, "band_gap_eV": 0.0, "magnetic_order": "ferromagnetic", "net_spin_moment_μB_per_formula_unit": 1.26, "largest_atomic_spin_moment_μB": 1.04}, "structure": {"cell": {"a": 4.843}, "sites": [["U", "4a", 0, 0, 0], ["N", "4b", 0.5, 0.5, 0.5]], "relaxed_in": "vdW-DF3-opt2", "starting_structure": "a measured one from the Crystallography Open Database", "before_relaxation": {"space_group": "Fm-3m", "cell": {"a": 4.89}, "sites": [["U", "4a", 0, 0, 0], ["N", "4b", 0.5, 0.5, 0.5]]}}, "measured": ["Measured at an unlisted temperature: a = 4.890 Å (Monatshefte für Chemie 110, 1109, 1979; COD 1537957). The relaxed volume is 2.9% smaller."], "notes_on_the_results": {"notes": ["Relaxed UN: space group Fm-3m, 2 atoms in the primitive cell, 14.20 Å³ per atom, 14.74 g/cm³", "Neighbours: U has 6 N at 2.42 Å and 12 U at 3.42 Å [UN₆ octahedron]. N has 6 U at 2.42 Å.", "Formation energy: −1.486 eV per atom, from α-U (space group Cmcm) and N₂ molecules.", "Magnetism: ferromagnetic, with a net moment of 1.26 μB per formula unit (μ₀M = 0.516 T). The pairs that N bridges at over 140° are U–N–U at 4.84 Å (180°). The moments within atomic spheres, whose radii are about 0.4 of each atom's shortest bond and so grow with it, are U 1.04, N −0.06 μB.", "This is the lowest state found from 15 collinear starts. On the structure relaxed from parallel spins, rougher runs with fewer k-points give the states these energies in meV per U, by the share of U–U pairs that are opposed: parallel, 0; 1/3 at 3.42 Å and 1/3 at 4.84 Å, +16.9; 1/4 at 3.42 Å and half at 4.84 Å, +18.6; 2/3 at 3.42 Å and none at 4.84 Å, +38; half at 3.42 Å and all at 4.84 Å, +40. With each relaxed and with the full k-points, the best other state of short period lies 39 meV per U higher. An order that turns over less often, as with two layers up and two down, or unevenly, as with one spin in four, lies closer to parallel spins, at +17.5 meV per U with the full k-points, but isn't counted as the best other state. At least one more order whose period is longer than the shortest in its direction lies closer too, and isn't counted either. The list leaves out further states, from +64 up.", "The fillings of the 5f orbitals in these states weren't compared, so some of the difference between them may not be a coupling of the spins. A test from parallel spins can end in the filling that they have here, and so can't rule that out.", "Band gap (vdW-DF3-opt2): none, so it is a metal. The density of states at the Fermi level, averaged over about 0.1 eV, is 1.95 per eV per atom. Its spin polarisation is 66%, in favour of the majority spin. Spin–orbit coupling, which is left out, splits the 5f bands of uranium, and DFT can miss strong correlation in them, so the real states at the Fermi level may be quite different."]}, "run_times": {"this_calculation": ["VASP, vdW-DF3-opt2 single point, 21 runs: from 13 s (2 atoms, 11×11×11 k-mesh, light settings) to 3.7 min (8 atoms, 1,024 k-points, spin-polarised) on 16 vCPUs, summing to 19 min.", "The learned potential PET-OMat, finite-difference Hessian to precondition DFT's relaxation, 7 runs: from 8 s (2 atoms) to 11 s (8 atoms) on 4 vCPUs (AMD EPYC), summing to 67 s.", "VASP, vdW-DF3-opt2 relaxation, 7 runs (spin-polarised, 3 steps): from 1.7 min (4 atoms, 360 k-points) to 8.5 min (8 atoms, 1,024 k-points) on 16 vCPUs, summing to 28 min.", "VASP, vdW-DF3-opt2 single point with band energies (2 atoms, 16×16×16 k-mesh, bands at 132 k-points, spin-polarised): 44 s on 16 vCPUs (Intel Xeon).", "Together these used 13 vCPU-hours."]}}